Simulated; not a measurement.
{"formula": "Ba4Nb2WO12", "space_group": "R3m", "property": "phonon spectrum", "method": {"name": "harmonic phonons by finite displacements in r²SCAN", "program": "The DFT code for the forces and phonopy 4.13 for the interpolation, with our own scripts for the force constants and sums", "known_error": "In our tests of r²SCAN on insulators without moments, the highest optical frequency at Γ, without any longitudinal shift, was typically 1.3% from the measured one (91 crystals) and the entropy at 298 K 1.2% (62), with nine in ten within about 6 and 4%, but one soft polar mode was 30% too low."}, "notes": ["The force constants are from frozen waves at 4 distinct wavevectors, on a superlattice that is at least 11 Å across.", "The LO–TO splitting is from Born charges and ε∞ found by perturbation theory with r²SCAN.", "The optical frequencies at Γ are without the shift of the longitudinal modes.", "The sums over the modes are given whether or not the crystal survives to each temperature, and leave out anharmonicity and thermal expansion.", "An instability between the calculated wavevectors could be missed, as could a weak one to a uniform strain.", "The Debye temperature is that of a Debye spectrum with the same mean frequency, and can lie far from the usual one, which rests on the sound waves.", "The dispersion's lines are in the reciprocal axes of the conventional cell, and run from Γ up to the wave that doubles the primitive cell. A point with * is interpolated, which is least sure for the lowest branches, and can make a real mode imaginary. At ζ = 0 the longitudinal modes have their shift for that direction.", "Wavevectors q are in the reciprocal axes of the conventional cell.", "The values leave out spin–orbit coupling.", "The remaining notes are on the crystal's structure and ground state.", "In a wide-gap oxide of Ti, V, Nb, Ta, Mo or W, the gap in r²SCAN is typically 0 to 15% below the measured edge of absorption, by our tests."], "values": {"has_imaginary_modes": false, "highest_frequency_cm-1": 877, "optical_frequencies_at_gamma_cm-1": [61, 61, 88, 88, 90, 91, 100, 100, 100, 114, 114, 116, 123, 134, 134, 142, 142, 151, 157, 157, 177, 178, 178, 227, 235, 235, 258, 280, 280, 283, 302, 302, 320, 321, 321, 386, 386, 416, 422, 424, 424, 437, 500, 500, 528, 528, 567, 681, 681, 719, 719, 766, 846, 872], "highest_longitudinal_frequency_at_gamma_cm-1": 877, "frequencies_at_zone_boundary_cm-1": {"q = (0, 0, 3/2)": [40, 40, 53, 53, 73, 78, 78, 94, 101, 103, 107, 107, 111, 111, 117, 128, 132, 132, 137, 137, 138, 157, 157, 178, 187, 187, 230, 235, 235, 262, 267, 267, 283, 300, 300, 336, 336, 381, 381, 405, 416, 425, 425, 432, 435, 500, 500, 528, 528, 682, 682, 697, 719, 719, 772, 849, 877], "q = (0, 1/2, 1)": [63, 70, 70, 73, 88, 91, 92, 93, 97, 101, 104, 122, 128, 131, 135, 141, 144, 155, 157, 178, 180, 180, 197, 202, 211, 228, 233, 242, 266, 270, 285, 301, 303, 326, 327, 339, 353, 358, 367, 394, 402, 408, 411, 443, 458, 469, 490, 528, 530, 585, 682, 719, 748, 756, 797, 832, 860], "q = (1/2, 0, 1/2)": [64, 67, 71, 78, 85, 90, 91, 95, 103, 104, 105, 113, 121, 129, 137, 141, 146, 159, 160, 174, 178, 186, 200, 207, 214, 231, 242, 250, 263, 267, 280, 287, 292, 328, 332, 342, 355, 361, 367, 392, 396, 404, 410, 441, 459, 476, 490, 528, 540, 582, 682, 719, 752, 755, 796, 833, 860]}, "dispersion_cm-1": {"(ζ, 0, 0)": {"ζ = 0": [0, 0, 0, 61, 86, 88, 90, 91, 94, 100, 100, 114, 114, 116, 123, 133, 134, 139, 142, 151, 156, 157, 169, 177, 178, 227, 228, 235, 258, 275, 280, 283, 295, 302, 319, 320, 321, 382, 386, 403, 416, 422, 424, 424, 437, 500, 509, 528, 567, 587, 681, 694, 719, 766, 795, 846, 872], "ζ = 3/4*": [46, 52, 64, 78, 81, 85, 93, 103, 105, 107, 109, 114, 115, 126, 126, 131, 134, 145, 160, 164, 165, 169, 176, 194, 194, 225, 227, 252, 264, 266, 274, 285, 288, 313, 316, 331, 336, 365, 375, 403, 409, 415, 419, 437, 449, 488, 496, 528, 543, 597, 682, 719, 720, 762, 789, 841, 868], "ζ = 3/2": [63, 70, 70, 73, 88, 91, 92, 93, 97, 101, 104, 122, 128, 131, 135, 141, 144, 155, 157, 178, 180, 180, 197, 202, 211, 228, 233, 242, 266, 270, 285, 301, 303, 326, 327, 339, 353, 358, 367, 394, 402, 408, 411, 443, 458, 469, 490, 528, 530, 585, 682, 719, 748, 756, 797, 832, 860]}, "(ζ, ζ, 0)": {"ζ = 0": [0, 0, 0, 61, 86, 88, 90, 91, 94, 100, 100, 114, 114, 116, 123, 133, 134, 139, 142, 151, 156, 157, 169, 177, 178, 227, 228, 235, 258, 275, 280, 283, 295, 302, 319, 320, 321, 382, 386, 403, 416, 422, 424, 424, 437, 500, 509, 528, 567, 587, 681, 694, 719, 766, 795, 846, 872], "ζ = 1/3*": [67, 69, 71, 76, 88, 90, 94, 95, 100, 102, 105, 111, 126, 128, 141, 153, 160, 170, 172, 178, 185, 200, 202, 208, 218, 229, 234, 244, 248, 262, 281, 303, 319, 325, 332, 342, 352, 356, 360, 365, 403, 408, 416, 442, 459, 470, 488, 513, 545, 589, 681, 715, 755, 769, 787, 830, 858], "ζ = 1/2": [63, 70, 70, 73, 88, 91, 92, 93, 97, 101, 104, 122, 128, 131, 135, 141, 144, 155, 157, 178, 180, 180, 197, 202, 211, 228, 233, 242, 266, 270, 285, 301, 303, 326, 327, 339, 353, 358, 367, 394, 402, 408, 411, 443, 458, 469, 490, 528, 530, 585, 682, 719, 748, 756, 797, 832, 860]}, "(0, 0, ζ)": {"ζ = 0": [0, 0, 0, 61, 61, 88, 88, 90, 96, 100, 100, 114, 114, 115, 120, 134, 134, 139, 142, 142, 151, 157, 157, 178, 178, 180, 227, 235, 235, 258, 280, 280, 283, 302, 302, 321, 321, 386, 386, 403, 418, 424, 424, 430, 437, 500, 500, 528, 528, 681, 681, 699, 719, 719, 770, 850, 877], "ζ = 3/4*": [23, 23, 45, 60, 60, 82, 82, 95, 96, 104, 104, 112, 113, 113, 119, 133, 133, 133, 140, 140, 145, 157, 157, 178, 183, 183, 229, 235, 235, 260, 273, 273, 283, 301, 301, 329, 329, 383, 383, 404, 417, 424, 424, 431, 436, 500, 500, 528, 528, 682, 682, 698, 719, 719, 771, 849, 877], "ζ = 3/2": [40, 40, 53, 53, 73, 78, 78, 94, 101, 103, 107, 107, 111, 111, 117, 128, 132, 132, 137, 137, 138, 157, 157, 178, 187, 187, 230, 235, 235, 262, 267, 267, 283, 300, 300, 336, 336, 381, 381, 405, 416, 425, 425, 432, 435, 500, 500, 528, 528, 682, 682, 697, 719, 719, 772, 849, 877]}}, "density_of_states": {"bin_width_cm-1": 50, "percent_of_modes": [1, 14, 15, 12, 7, 8, 8, 5, 8, 5, 4, 2, 0, 2, 3, 4, 2, 2]}, "mean_frequency_cm-1": 313, "mean_frequency_by_element_cm-1": {"Ba": 105, "Nb": 254, "W": 185, "O": 402}, "debye_temperature_of_the_mean_frequency_K": 600, "widest_gap_cm-1": 31, "branch_groups": [{"branches": 45, "range_cm-1": [0, 459], "kinetic_energy_percent": {"O": 55, "Ba": 27, "Nb": 12}}, {"branches": 4, "range_cm-1": [469, 567], "kinetic_energy_percent": {"O": 96}}, {"branches": 2, "range_cm-1": [582, 682], "kinetic_energy_percent": {"O": 87, "Nb": 12}}, {"branches": 4, "range_cm-1": [694, 799], "kinetic_energy_percent": {"O": 92}}, {"branches": 1, "range_cm-1": [830, 850], "kinetic_energy_percent": {"O": 95}}, {"branches": 1, "range_cm-1": [858, 877], "kinetic_energy_percent": {"O": 98}}], "zero_point_energy_meV_per_atom": 58.2, "vibrational_free_energy_meV_per_atom": {"50 K": 58, "100 K": 55, "200 K": 43, "298 K": 22, "600 K": -80, "1000 K": -271}, "vibrational_entropy_J_per_K_mol_atoms": {"50 K": 2.2, "100 K": 7.3, "200 K": 16.7, "298 K": 24.1, "600 K": 39.4, "1000 K": 51.7}, "isochoric_heat_capacity_J_per_K_mol_atoms": {"50 K": 4.6, "100 K": 10.3, "200 K": 16.8, "298 K": 20.0, "600 K": 23.4, "1000 K": 24.3}, "isochoric_specific_heat_at_298_K_J_per_g_K": 0.343, "mean_on_site_force_constant_N_per_m": {"Ba": 106, "Nb": 503, "W": 690, "O": 195}, "rms_displacement_along_one_axis_at_298_K_Å": {"Ba": 0.084, "Nb": 0.062, "W": 0.065, "O": 0.093}, "rms_displacement_along_one_axis_at_0_K_Å": {"Ba": 0.036, "Nb": 0.032, "W": 0.028, "O": 0.06}, "rms_displacement_by_axis_at_298_K_Å": {"Ba": {"c": 0.086, "perpendicular to c": 0.083}, "Nb": {"c": 0.06, "perpendicular to c": 0.064}, "W": {"c": 0.058, "perpendicular to c": 0.068}, "O": {"c": 0.089, "perpendicular to c": 0.094}}}, "structure": {"cell": {"a": 5.785, "c": 28.143}, "sites": [["Ba", "3a", 0, 0, 0], ["Ba", "3a", 0, 0, 0.1532], ["Ba", "3a", 0, 0, 0.4232], ["Ba", "3a", 0, 0, 0.5792], ["Nb", "3a", 0, 0, 0.2898], ["Nb", "3a", 0, 0, 0.7127], ["W", "3a", 0, 0, 0.8678], ["O", "9b", 0.1631, 0.8369, 0.3277], ["O", "9b", 0.1637, 0.8363, 0.7428], ["O", "9b", 0.1645, 0.8355, 0.9141], ["O", "9b", 0.1753, 0.8247, 0.503]], "relaxed_in": "r²SCAN", "starting_structure": "a calculated one from the Materials Project"}, "ground_state": {"method": "r²SCAN", "program": "dft", "energy_above_hull_meV_per_atom": 0, "magnetic_order": "none"}, "notes_on_the_results": {"notes": ["The zone's boundary is listed only where a wave doubles the cell. The softest mode there has 38% of its kinetic energy on Ba, 35% on O, 15% on Nb and 12% on W, and moves the atoms mostly perpendicular to c. O moves furthest."]}, "run_times": {"this_property": ["r²SCAN single point (19 atoms, 128 k-points): 33 s on 4 vCPUs (AMD EPYC).", "r²SCAN single point, 113 runs: from 11 s (19 atoms, 128 k-points) to 62 s (38 atoms, 64 k-points) on 16 vCPUs (AMD EPYC), summing to 67 min.", "r²SCAN DFPT permittivity and Born charges with their ground state (19 atoms, 32 k-points, further k-points of its own for the field's response): 21 s on 16 vCPUs (AMD EPYC).", "phonopy, phonon spectrum and thermal properties from given force constants (19 atoms): 7 s on 4 vCPUs (AMD EPYC).", "phonopy, phonon density of states from given force constants (19 atoms): 4 s on 4 vCPUs (AMD EPYC).", "phonopy, phonon dispersion from given force constants (19 atoms): 2 s on 4 vCPUs (AMD EPYC).", "Together these used 18 vCPU-hours."]}}